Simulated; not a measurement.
{"property": "migration barrier, by several methods", "host": "Si3N4", "host_structure": "β-phase", "defect": "interstitial Ca", "charge": 2, "unpaired_electrons": 0, "definition": "The highest point of the lowest path that was found on which the guest can travel without end in at least one direction, counted from the defect's lowest form (a form is a relaxed local minimum), at a fixed charge and spin. As for diffusion in equilibrium, the path needn't pass through that form, though a guest that starts there has to get out of it first. The guest may take a host atom's site while that atom stays beside it (within 3.3 Å for the lowest form, unless the path has a lower one, and about 4.3 Å on the way, or 0.3 Å more in the larger cell). It leaves out the energy to form the defect, and any trapping at others. That path is r²SCAN's, for travel along [0 0 1]. Only this charge was tried. It needn't be the stable one at a given Fermi level.", "in_every_method": "The structures are r²SCAN's, in fixed supercells on the host's r²SCAN lattice, and the other methods' values are at those. A method shares the doubts of those that it builds on. There is no zero-point, thermal or spin–orbit term, and the two functionals have no added dispersion term. The values are for supercells with no spin polarisation, and a state with opposite moments on two parts of the defect can be lower. A charged cell has a uniform background, and no correction, which would nearly cancel in a barrier.", "check_against_measurements": "Only the two functionals were set against measurements of anything like this defect. The search can miss a lower form or path, which no later method would mend, and a measured barrier can include trapping or be along a harder direction.", "methods": [{"method": "r²SCAN", "program": "dft", "how": "Plane-wave PAW DFT, on the host's r²SCAN lattice, with the supercell fixed and all atoms free. Forms were relaxed from many starts and joined by climbing-image elastic bands, in r²SCAN at 420 eV, in 126 sites with one mean-value k-point. The search then went on from its low forms and hops in 280 sites with the Γ point. In all it took 66 relaxations and 34 bands in r²SCAN. r²SCAN's barrier is from single points on the deciding structures, at 520 eV with one mean-value k-point. Those runs were made earlier, and aren't among the times below.", "known_error": "It missed 10 loosely measured barriers of interstitials, most in nitrides, by 0.43 eV on average (at worst 1.15 too low).", "barrier_eV": 0.16}, {"method": "HSE06", "program": "dft", "how": "r²SCAN's value, plus the change from r²SCAN to HSE06 in self-consistent single points, in 126 sites at 520 eV with one mean-value k-point.", "known_error": "With its own structures it did about as well as r²SCAN on those.", "barrier_eV": 0.15}, {"method": "RPA+ on r²SCAN's orbitals", "program": "dft", "how": "r²SCAN's value, plus the change from r²SCAN to exact exchange with random-phase correlation and a local short-range correction, evaluated once on r²SCAN's orbitals. That is for the whole cell of 126 sites at 500 eV, without the cores' correlation, at the one k-point (½, ½, 0).", "known_error": "It wasn't checked on this sort of defect, and was no nearer than r²SCAN to other guests' measured barriers. Another k-point moved its change by up to 0.24 eV in a test with a small gap, and by 0.03 or less in four others.", "barrier_eV": 0.15, "each_run_with_its_scf": ["23.6 minutes on 32 vCPUs, with 25 GiB", "24.4 minutes on 32 vCPUs, with 25 GiB"]}, {"method": "RPA+ on HSE06's orbitals", "program": "dft", "how": "HSE06's value, plus the change from HSE06 to exact exchange with random-phase correlation and a local short-range correction, evaluated once on HSE06's orbitals. That is for the whole cell of 126 sites at 500 eV, without the cores' correlation, at the one k-point (½, ½, 0).", "known_error": "It wasn't checked on this sort of defect, and was no nearer than r²SCAN to other guests' measured barriers. Other k-points moved its change by up to 0.05 eV in five hops in Si and Ge.", "barrier_eV": 0.15, "each_run_with_its_scf": ["33.0 minutes on 32 vCPUs, with 32 GiB", "24.8 minutes on 32 vCPUs, with 32 GiB"]}, {"method": "CCSD(T) embedded in RPA+", "program": "dft", "how": "The value in RPA+ on HSE06's orbitals, plus the change when coupled cluster with singles, doubles and perturbative triples replaces it for 56 electrons on and around 1 Ca and 6 N, in the same cell and at the same k-point. It keeps about 8 to 11 virtual natural orbitals for each occupied one, with an MP2 correction for more. The rest of the crystal stays in RPA+.", "known_error": "It wasn't checked on this sort of defect, and was no nearer than r²SCAN to other guests' measured barriers. A larger region or more virtual orbitals moved it by up to 0.03 eV in five simple closed-shell hops.", "barrier_eV": 0.14, "each_run_with_its_scf_and_rpa": ["69.0 minutes on 32 vCPUs, with 40 GiB", "58.9 minutes on 32 vCPUs, with 39 GiB"]}], "warnings_in_those_runs": {"correlation_precision": "With these settings, the correlated method runs partly below double precision."}, "structures": {"about": "r²SCAN's places in the smaller cell, in Å, of the atoms near the change, at the minimum and then at the saddle, where like atoms are paired by nearness. The saddle needn't lie beside the minimum, so the arrows needn't show a single hop, and an atom's periodic image may be nearer to the guest than the place that is shown. A star marks CCSD(T)'s region.", "unit_cell_ang": [[7.605, 0.0, 0.0], [-3.803, 6.587, 0.0], [0.0, 0.0, 2.906]], "supercell_ang": [[0.0, 0.0, 8.717], [0.0, 13.173, 0.0], [-11.408, -6.587, 0.0]], "atoms": ["Ca* 0.00 0.00 0.00 → 0.00 0.00 0.72", "N* 2.40 -0.18 0.00 → 2.36 -0.19 0.02", "N* -1.04 2.17 0.00 → -1.02 2.14 0.02", "N* -1.36 -1.99 0.00 → -1.34 -1.95 0.02", "N* 1.32 1.90 1.42 → 1.34 1.95 1.43", "N* -2.31 0.20 1.42 → -2.36 0.18 1.43", "N* 0.98 -2.10 1.42 → 1.02 -2.14 1.43", "N -2.31 0.20 -1.43 → -2.36 0.20 -1.44", "N 1.33 1.90 -1.43 → 1.36 1.94 -1.44", "N 0.99 -2.10 -1.43 → 1.00 -2.15 -1.44", "Si 2.30 1.59 0.00 → 2.28 1.59 -0.02", "Si -2.52 1.19 0.00 → -2.52 1.18 -0.02", "Si 0.23 -2.78 0.00 → 0.23 -2.77 -0.02", "Si -0.23 2.73 1.46 → -0.23 2.77 1.46", "Si -2.25 -1.57 1.46 → -2.28 -1.59 1.46", "Si 2.48 -1.16 1.46 → 2.52 -1.18 1.46", "Si -0.23 2.73 -1.47 → -0.22 2.69 -1.46", "Si 2.48 -1.16 -1.47 → 2.44 -1.16 -1.46", "Si -2.25 -1.56 -1.47 → -2.22 -1.53 -1.46", "N -1.02 2.18 2.90 → -1.00 2.15 2.89", "N -1.38 -1.97 2.90 → -1.36 -1.94 2.89", "N 2.40 -0.21 2.90 → 2.36 -0.21 2.89"]}, "run_times": ["r²SCAN single point, in the DFT code, 2 runs (127 atoms): 11 to 12 s each on 16 vCPUs (AMD EPYC).", "HSE06 single point, in the DFT code, 2 runs (127 atoms): 52 to 53 s each on 16 vCPUs (AMD EPYC).", "RPA+ single point on r²SCAN's orbitals, in the DFT code, 2 runs (127 atoms): 1,414 to 1,463 s each on 32 vCPUs (AMD EPYC).", "RPA+ single point on HSE06's orbitals, in the DFT code, 2 runs (127 atoms): 1,488 to 1,980 s each on 32 vCPUs (AMD EPYC).", "CCSD(T) within RPA+ single point on HSE06's orbitals, in the DFT code, 2 runs (127 atoms): 3,537 to 4,144 s each on 32 vCPUs (AMD EPYC)."]}